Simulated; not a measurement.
{"formula": "TlAcTiS4", "space_group": "P2_1/m", "property": "electric field gradients and quadrupole couplings", "method": {"name": "r²SCAN+rVV10", "program": "dft", "known_error": "In our tests on 74 crystals, 83 quadrupole couplings of various elements lay typically 10% from the measured ones, and within 25% four times in five, though small ones can be far off."}, "notes": ["The gradients are for atoms at rest. Vzz is the tensor's principal value of largest size. A coupling is the size of eQVzz/h, for the isotope's tabulated quadrupole moment Q (Stone, IAEA, INDC(NDS)-0833, 2021). A site's number counts its element's sites in the structure's order.", "Spin–orbit coupling is left out, which can move the gradients at and beside Tl. In our tests it moved some heavy elements' by next to nothing, and Bi's in Bi₂Se₃ by over half.", "We haven't compared a gradient at Tl and Ac with measurement, so the known error doesn't cover it.", "The remaining notes are on the crystal's structure and ground state.", "The gap in r²SCAN+rVV10 is typically 20 to 30% too narrow, by our tests."], "values": {"sites": {"Tl": {"Vzz_1e21_V_per_m2": 3.11, "asymmetry": 0.36}, "Ac": {"Vzz_1e21_V_per_m2": 17.9, "asymmetry": 0.51}, "Ti": {"Vzz_1e21_V_per_m2": -3.5, "asymmetry": 0.04, "Vzz_axis": "at 54° to its shortest bond (to S)", "isotope": "49Ti", "quadrupole_coupling_size_MHz": 20.9, "highest_NQR_line_MHz": 4.48}, "S1": {"Vzz_1e21_V_per_m2": 1.62, "asymmetry": 0.75, "isotope": "33S", "quadrupole_coupling_size_MHz": 2.72, "highest_NQR_line_MHz": 1.48}, "S2": {"Vzz_1e21_V_per_m2": 1.04, "asymmetry": 0.55, "isotope": "33S", "quadrupole_coupling_size_MHz": 1.74, "highest_NQR_line_MHz": 0.911}, "S3": {"Vzz_1e21_V_per_m2": -2.57, "asymmetry": 0.14, "isotope": "33S", "quadrupole_coupling_size_MHz": 4.31, "highest_NQR_line_MHz": 2.16}}}, "structure": {"cell": {"a": 7, "b": 6.67, "c": 8.672, "beta": 108.02}, "sites": [["Tl", "2e", 0.2098, 0.25, 0.4323], ["Ac", "2e", 0.264, 0.25, 0.944], ["Ti", "2e", 0.706, 0.25, 0.7997], ["S", "2e", 0.8949, 0.25, 0.0633], ["S", "2e", 0.9092, 0.25, 0.6436], ["S", "4f", 0.5083, 0.0081, 0.2349]], "relaxed_in": "r²SCAN+rVV10", "starting_structure": "a calculated one from the Alexandria database"}, "ground_state": {"method": "r²SCAN+rVV10", "program": "dft", "energy_above_hull_meV_per_atom": 32, "magnetic_order": "none"}, "run_times": {"this_property": ["r²SCAN+rVV10 single point with electric field gradients (14 atoms, 96 k-points): 19 s on 16 vCPUs (Intel Xeon)."]}}